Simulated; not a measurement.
{"formula": "SrRh6Sn3Si", "space_group": "P-6m2", "property": "Mössbauer parameters", "of": {"nucleus": "119Sn"}, "method": {"name": "r²SCAN", "program": "dft", "known_error": "In our tests its isomer shifts missed 27 measured ones by 0.12 mm/s on average, and its splittings were typically a quarter off, and too large for tin(II)."}, "notes": ["The parameters are for atoms at rest. Velocities are for the γ ray of 23.87 keV. The splitting has the sign of eQVzz, for the excited level's tabulated quadrupole moment Q of −132 mb (Stone, IAEA, INDC(NDS)-0833, 2021).", "The isomer shift is against CaSnO₃ or SnO₂, from the density at the nucleus by a straight line that is fitted to the measured shifts of 27 sites. How well it ranks similar crystals hasn't been tested.", "Spin–orbit coupling is left out, which can move the gradients at and beside Sn. In our tests it moved some heavy elements' by next to nothing, and Bi's in Bi₂Se₃ by over half."], "structure": {"cell": {"a": 7.486, "c": 3.955}, "sites": [["Sr", "1a", 0, 0, 0], ["Rh", "3j", 0.5208, 0.4792, 0], ["Rh", "3k", 0.2118, 0.7882, 0.5], ["Sn", "3k", 0.8037, 0.1963, 0.5], ["Si", "1c", "1/3", "2/3", 0]], "relaxed_in": "r²SCAN", "starting_structure": "a guess, made by putting other elements into another crystal's structure, and relaxing or resizing it with learned potentials"}, "values": {"sites": {"Sn": {"isomer_shift_mm_per_s": 1.69, "quadrupole_splitting_mm_per_s": -1.06, "Vzz_1e21_V_per_m2": 12.3, "asymmetry": 0.53, "Vzz_axis": "at right angles to c"}}}, "ground_state": {"method": "r²SCAN", "program": "dft", "energy_above_hull_meV_per_atom": 0, "magnetic_order": "none"}, "notes_on_the_results": {"notes": ["By Löwdin's projections, Sn's valence shell holds 1.29 s and 2.68 p electrons, of which the p orbital along the axis of Vzz holds 0.82 electrons, and the two across it 0.93 each on average. These counts move charge from anions to cations, so they compare only between sites with like neighbours, and to about 0.03 electron. In our tests an imbalance of under 0.2 electron followed the gradient poorly. In a few test crystals an s electron was worth about +3.6 mm/s of shift, and a p electron −0.4."]}, "run_times": {"this_property": ["r²SCAN single point with electric field gradients (11 atoms, 1,296 k-points): 21 s on 16 vCPUs (AMD EPYC).", "r²SCAN single point with electric field gradients (11 atoms, 637 k-points): 32 s on 4 vCPUs (AMD EPYC).", "r²SCAN single point (11 atoms, 637 k-points): 42 s on 4 vCPUs (AMD EPYC).", "Together these used 11 vCPU-minutes."]}}